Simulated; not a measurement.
{"formula": "Sc2Ir3Al", "space_group": "Cmmm", "property": "orbital make-up of the electronic states", "method": {"name": "r²SCAN, with Löwdin's projections of the states", "program": "our DFT code", "known_error": "In our tests on 61 crystals, our DFT code and VASP agreed within 0.05 eV on a centre and 1 point on a share nine times in ten, but another choice of orbitals often changes a share by 10 to 60% of itself, and typically moves a centre by 0.1 eV, or by 0.3 for an early metal's d and 0.7 for a metal's p."}, "notes": ["Our DFT code projects the states on free atoms' orbitals, made orthogonal by Löwdin's method, and our own script averages over energy, so counts and shares are approximate.", "A shell's centre is the mean energy of the middle 80% of its filled states, over all its element's atoms, and its marks are the means around their 10% and 90% points. Its count includes its share of the bonds, so a formally empty shell has one too.", "Energies are from the Fermi level, and states are counted down to −12 eV, or −17 for Sc 3d and Al 3p. A shell may have gaps between its marks, so its centre is a mean and needn't be a level. Weight in a distant band can pull a mark far out, and the centre too.", "Densities of states are of both spins, and are converged to about 5%, except beside narrow peaks and in dips. Those at the Fermi level are averaged over about 0.1 eV, so beside a steep edge they take in its tail.", "The rest of the states lies in shells that aren't named, such as most elements' outer s, or in no orbital, as between the atoms. Most metals' empty p shells aren't projected on, so their neighbours' counts and shares take in part of that weight.", "The d shell of Sc is wide enough to take in part of the neighbours' states, so its weight in the filled states and at the Fermi level can be too high.", "These states are calculated without spin–orbit coupling, which would split Ir 5d."], "values": {"filled_shells": {"Sc 3d": {"electrons_per_atom": 1.9, "centre_eV": -3.36, "lower_mark_eV": -5.5, "upper_mark_eV": -1.1}, "Ir 5d": {"electrons_per_atom": 8.1, "centre_eV": -3.4, "lower_mark_eV": -5.1, "upper_mark_eV": -1.9}, "Al 3p": {"electrons_per_atom": 2.3, "centre_eV": -4.45, "lower_mark_eV": -7.3, "upper_mark_eV": -1.3}}, "states_at_the_fermi_level_per_eV_per_atom": 0.085, "mean_states_per_eV_per_atom_in_ranges_from_the_fermi_level": {"−1.5 to 0 eV": 0.26, "−0.3 to 0 eV": 0.074, "0 to 0.3 eV": 0.15, "0 to 1.5 eV": 0.55}, "shares_at_the_fermi_level_percent": {"Ir 5d": 65, "Sc 3d": 13, "Al 3p": 7, "the rest": 15}, "states_at_the_fermi_level_per_eV_per_atom_of_its_element": {"Sc 3d": 0.033, "Ir 5d": 0.11, "Al 3p": 0.037}}, "structure": {"cell": {"a": 4.428, "b": 13.272, "c": 3.159}, "sites": [["Sc", "4i", 0, 0.3357, 0], ["Ir", "2c", 0.5, 0, 0.5], ["Ir", "4j", 0, 0.1609, 0.5], ["Al", "2a", 0, 0, 0]], "relaxed_in": "r²SCAN", "starting_structure": "a calculated one from the Alexandria database"}, "ground_state": {"method": "r²SCAN", "program": "our DFT code", "energy_above_hull_meV_per_atom": 29, "magnetic_order": "none"}, "notes_on_the_results": {"notes": ["Within 1.5 eV of the Fermi level the density of states, per eV and atom and averaged over about 0.1 eV, is highest (0.79) at +0.50 eV. Within 1.5 eV of the Fermi level it is lowest (0.044) at −0.05 eV."]}, "run_times": {"this_property": ["Our DFT code, r²SCAN single point with density of states (6 atoms, 891 k-points, 5,376-point k-mesh for the density of states): 31 s on 16 vCPUs (AMD EPYC)."]}}